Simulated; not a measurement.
{"formula": "K3Y2ScSe6", "space_group": "C2/m", "property": "effective masses", "method": {"name": "r²SCAN+rVV10 without spin–orbit coupling or phonons, as the bare bands' conductivity masses, averaged over each edge's carriers at 300 K", "program": "The DFT code and BoltzTraP2 26.3.1", "known_error": "In our tests against HSE06 with spin–orbit coupling, r²SCAN's mean masses were 8% off for the electrons of 12 semiconductors and 13% off for the holes of nine, which were mostly too light."}, "notes": ["A carrier's mass is the harmonic mean over directions.", "The distance to the next band is the least at one k-point, among the states within 0.1 eV of the edge.", "Coordinates of k are in the reciprocal axes of the conventional cell.", "The remaining notes are on the crystal's structure and ground state.", "The gap in r²SCAN+rVV10 is typically 20 to 30% too narrow, by our tests."], "values": {"electron_mass_mₑ": 0.65, "electron_masses_by_direction_mₑ": {"along b": 0.55, "at 4° from a": 0.58, "at 4° from the normal to the ab plane": 0.92}, "electron_density_of_states_mass_mₑ": 1.5, "effective_density_of_conduction_states_at_300_K_per_cm3": 4.7e+19, "conduction_bottom_at": "zone-boundary point k = (0, 1, 0)", "distance_to_the_next_conduction_band_eV": 0.24, "hole_mass_mₑ": 0.69, "hole_masses_by_direction_mₑ": {"along a": 0.49, "along b": 0.5, "normal to the ab plane": 3.2}, "hole_density_of_states_mass_mₑ": 1.3, "effective_density_of_valence_states_at_300_K_per_cm3": 3.8e+19, "valence_top_at": "Γ", "distance_to_the_next_valence_band_eV": 0.0}, "structure": {"cell": {"a": 7.122, "b": 12.336, "c": 7.907, "beta": 107.5}, "sites": [["K", "2a", 0, 0, 0], ["K", "4g", 0, 0.3306, 0], ["Y", "4h", 0, 0.1664, 0.5], ["Sc", "2d", 0, 0.5, 0.5], ["Se", "4i", 0.2469, 0, 0.7049], ["Se", "8j", 0.2288, 0.3392, 0.7041]], "relaxed_in": "r²SCAN+rVV10", "starting_structure": "a calculated one from the Alexandria database"}, "ground_state": {"method": "r²SCAN+rVV10", "program": "dft", "energy_above_hull_meV_per_atom": 7, "magnetic_order": "none"}, "notes_on_the_results": {"notes": ["Two bands meet at the valence top, to within 5 meV."]}, "run_times": {"this_property": ["r²SCAN+rVV10 single point with band energies, 6 runs (12 atoms, 30 k-points): from 7 s (bands at 55 k-points) to 21 s (bands at 320 k-points) on 16 vCPUs, summing to 1.7 min.", "BoltzTraP2, band interpolation and Boltzmann transport (12 atoms, 6 bands, 706 irreducible k-points): 27 s on 4 vCPUs (AMD EPYC).", "Together these used 29 vCPU-minutes."]}}